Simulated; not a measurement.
{"formula": "Sr3Au2Sn7", "space_group": "P2/m", "property": "orbital make-up of the electronic states", "method": {"name": "r²SCAN, with Löwdin's projections of the states", "program": "our DFT code", "known_error": "In our tests on 61 crystals, our DFT code and VASP agreed within 0.05 eV on a centre and 1 point on a share nine times in ten, but another choice of orbitals often changes a share by 10 to 60% of itself, and typically moves a centre by 0.1 eV, or by 0.3 for an early metal's d and 0.7 for a metal's p."}, "notes": ["Our DFT code projects the states on free atoms' orbitals, made orthogonal by Löwdin's method, and our own script averages over energy, so counts and shares are approximate.", "A shell's centre is the mean energy of the middle 80% of its filled states, over all its element's atoms, and its marks are the means around their 10% and 90% points. Its count includes its share of the bonds, so a formally empty shell has one too.", "Energies are from the Fermi level, and states are counted down to −12 eV, or −17 for Sn 5s and Sn 5p. A shell may have gaps between its marks, so its centre is a mean and needn't be a level. Weight in a distant band can pull a mark far out, and the centre too.", "Densities of states are of both spins, and are converged to about 5%, except beside narrow peaks and in dips. Those at the Fermi level are averaged over about 0.1 eV, so beside a steep edge they take in its tail.", "The rest of the states lies in shells that aren't named, such as most elements' outer s, or in no orbital, as between the atoms. Most metals' empty p shells aren't projected on, so their neighbours' counts and shares take in part of that weight.", "The empty d shell of Sr is projected on for the shares, and not for the counts.", "The d shell of Sr is wide enough to take in part of the neighbours' states, so its weight at the Fermi level can be too high.", "These states are calculated without spin–orbit coupling, which would split Au 5d and Sn 5p.", "The remaining notes are on the crystal's structure and ground state.", "r²SCAN puts grey tin, the reference for Sn, about 0.1 eV per atom too far below white tin, the metal (against the real difference in Mehl et al., arXiv:2010.07168). So a metal's formation energy can be about 0.1 eV too high for each Sn atom, as our fit to measured intermetallics also finds, with a wide scatter. That changes its energy above the hull only where elemental Sn is a competing phase."], "values": {"filled_shells": {"Au 5d": {"electrons_per_atom": 9.6, "centre_eV": -5.24, "lower_mark_eV": -6.3, "upper_mark_eV": -3.9}, "Sn 5s": {"electrons_per_atom": 1.6, "centre_eV": -7.19, "lower_mark_eV": -9.6, "upper_mark_eV": -2.3}, "Sn 5p": {"electrons_per_atom": 2.9, "centre_eV": -2.74, "lower_mark_eV": -6.9, "upper_mark_eV": -0.6}}, "states_at_the_fermi_level_per_eV_per_atom": 0.32, "mean_states_per_eV_per_atom_in_ranges_from_the_fermi_level": {"−1.5 to 0 eV": 0.46, "−0.3 to 0 eV": 0.36, "0 to 0.3 eV": 0.35, "0 to 1.5 eV": 0.4}, "shares_at_the_fermi_level_percent": {"Sn 5p": 59, "Sr 4d": 21, "Sn 5s": 11, "Au 5d": 4, "the rest": 5}, "states_at_the_fermi_level_per_eV_per_atom_of_its_element": {"Sr 4d": 0.27, "Au 5d": 0.079, "Sn 5s": 0.059, "Sn 5p": 0.32}}, "structure": {"cell": {"a": 4.787, "b": 4.789, "c": 14.918, "beta": 99.21}, "sites": [["Sr", "1a", 0, 0, 0], ["Sr", "2n", 0.3196, 0.5, 0.6394], ["Au", "2m", 0.1341, 0, 0.2667], ["Sn", "1e", 0.5, 0.5, 0], ["Sn", "2m", 0.2241, 0, 0.4478], ["Sn", "2m", 0.4158, 0, 0.8322], ["Sn", "2n", 0.0834, 0.5, 0.167]], "relaxed_in": "r²SCAN", "starting_structure": "a calculated one from the Alexandria database"}, "ground_state": {"method": "r²SCAN", "program": "our DFT code", "energy_above_hull_meV_per_atom": 59, "magnetic_order": "none"}, "notes_on_the_results": {"notes": ["Within 1.5 eV of the Fermi level the density of states, per eV and atom and averaged over about 0.1 eV, is highest (0.56) at the lower end of that range. Within 1.5 eV of the Fermi level it is lowest (0.25) at +0.35 eV.", "The remaining notes are on the crystal's structure and ground state.", "The crystal's structure is within 0.1 Å of space group Cmmm."]}, "run_times": {"this_property": ["Our DFT code, r²SCAN single point with density of states, 2 runs (12 atoms, 192 k-points, 980-point k-mesh for the density of states): 63 to 64 s each on 16 vCPUs (AMD EPYC).", "Of these, the runs added for the analysis of the shells (methods run: r²SCAN) used 17 vCPU-minutes.", "Of these, the runs added for the analysis of the Fermi level (methods run: r²SCAN) used 17 vCPU-minutes.", "A calculation may also rest on runs that weren't added for it."]}}